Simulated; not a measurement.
{"formula": "Y3BeCrS7", "space_group": "P6_3", "property": "band gap", "method": {"name": "HSE06, without phonons or spin–orbit coupling", "program": "dft", "known_error": "In our tests on 44 magnetic insulators of 3d metals, HSE06 missed the measured gap, mostly an edge of absorption, by 0.7 eV on average, and was usually too wide."}, "notes": ["HSE06's band edges were sought on its k-mesh, at points where the ground state's bands lie at or near their edges, and where its own levels pointed to a narrower gap. So a place that symmetry doesn't fix is usually taken from those bands, and is only rough.", "HSE06 can open a false gap in a magnetic chalcogenide, pnictide or intermetallic compound of V, Cr, Fe, Co or Ni that is really a metal, or make a real gap far too wide: in one of our tests three times the measured one.", "Coordinates of k are in the reciprocal axes of the conventional cell.", "The remaining notes are on the crystal's structure and ground state.", "r²SCAN can choose the wrong magnetic order, or give one to a crystal that really has none."], "values": {"band_gap_eV": 2.12, "gap_type": "indirect, but nearly direct", "valence_top_at": "Γ", "conduction_bottom_at": "near k = (0, 0, 0.05)", "least_direct_gap_eV": 2.13, "least_direct_gap_at": "Γ"}, "structure": {"cell": {"a": 9.592, "c": 6.021}, "sites": [["Y", "6c", 0.1534, 0.3952, 0], ["Be", "2b", "1/3", "2/3", 0.4135], ["Cr", "2a", 0, 0, 0.3311], ["S", "2b", "1/3", "2/3", 0.7634], ["S", "6c", 0.0957, 0.2266, 0.5875], ["S", "6c", 0.1017, 0.5806, 0.279]], "relaxed_in": "r²SCAN", "starting_structure": "a calculated one from the Materials Project"}, "ground_state": {"method": "r²SCAN", "program": "dft", "energy_above_hull_meV_per_atom": 48, "band_gap_eV": 1.47, "magnetic_order": "antiferromagnetic"}, "notes_on_the_results": {"notes": ["At their nearest, the two edges' k-points lie 0.05 Å⁻¹ apart."]}, "run_times": {"this_property": ["HSE06 single point with band energies (24 atoms, 36 k-points, bands at 3 k-points, spin-polarised): 3.2 min on 16 vCPUs (AMD EPYC)."]}}